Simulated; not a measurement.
{"material": "amorphous Zr₆₂N₃₈", "nominal_atomic_percent": {"N": 38.0, "Zr": 62.0}, "how_its_cells_were_made": "The learned potential PET-MAD-S 1.6 cooled 6 melts of about 100 atoms (starting temperature 3600 to 3900 K) at 240 to 770 K/ps, with its pressure corrected to DFT's, to 45% of their starting temperature, and then to 300 K in a few ps. VASP, in r²SCAN at one k-point, without spin, then relaxed each glass's atoms and volume at 0 K. Springs keep nitrogen atoms from pairing while a cell is hot, so a real melt might lose that nitrogen as gas. So fast a quench leaves more disorder than a real glass has, and the composition may really crystallise or unmix.", "cell": "Number 3 of 4. One cell's values scatter about the glass's.", "atoms_in_the_cell": {"N": 38, "Zr": 62}, "structure": {"method": "A learned potential's quench, relaxed in r²SCAN by VASP.", "cubic_cell_side_angstrom": 11.716, "positions_angstrom": {"N": [[10.43, 8.31, 3.79], [6.66, 8.82, 1.51], [1.46, 3.98, 10.72], [4.22, 7.43, 6.52], [0.61, 4.93, 4.89], [6.86, 6.83, 9.54], [10.37, 2.07, 11.05], [10.43, 5.25, 2.13], [9.07, 0.35, 5.8], [2.97, 3.22, 1.69], [3.31, 4.72, 5.52], [10.96, 1.99, 2.17], [1.05, 1.57, 7.25], [1.38, 0.88, 10.12], [7.23, 6.15, 3.19], [10.26, 4.57, 8.64], [6.17, 5.14, 5.91], [9.42, 8.68, 0.77], [4.77, 8.21, 3.91], [7.55, 0.72, 0.28], [11.67, 11.33, 5.68], [8.54, 0.64, 3.05], [1.53, 9.41, 9.32], [4.66, 10.88, 10.73], [6.42, 10.55, 6.88], [9.46, 3.6, 5.72], [3.29, 7.48, 0.56], [8.75, 10.69, 8.92], [6.74, 2.15, 6.76], [4.95, 3.06, 10.77], [11.1, 7.49, 10.02], [7.76, 2.72, 9.53], [1.03, 10.2, 0.43], [1.73, 8.81, 6.64], [5.67, 2.16, 4.22], [3.96, 5.69, 2.63], [3.7, 11.3, 4.1], [6.29, 5.68, 0.43]], "Zr": [[2.36, 5.42, 0.58], [6.65, 4.62, 10.31], [0.36, 5.53, 9.58], [5.8, 6.27, 7.74], [1.28, 1.97, 2.46], [4.96, 10.87, 8.64], [10.76, 1.64, 6.41], [9.9, 9.42, 10.37], [2.2, 10.78, 2.35], [2.77, 7.76, 2.66], [1.14, 10.91, 7.74], [10.86, 5.08, 6.59], [0.36, 9.33, 4.99], [5.52, 0.92, 11.42], [3.25, 8.35, 8.27], [1.97, 6.56, 6.1], [4.9, 3.99, 1.02], [3.98, 1.49, 2.95], [10.03, 10.42, 7.1], [6.18, 8.74, 5.85], [7.97, 10.76, 4.44], [5.25, 0.28, 5.57], [2.48, 10.92, 10.61], [4.85, 9.27, 0.22], [9.4, 3.89, 10.45], [11.67, 0.48, 0.16], [7.97, 2.12, 4.87], [1.7, 3.48, 6.31], [7.25, 9.06, 8.81], [8.15, 10.52, 1.18], [11.17, 9.37, 1.87], [6.56, 1.19, 2.49], [11.46, 3.82, 0.75], [10.62, 0.31, 3.65], [3.5, 4.41, 9.47], [5.35, 10.04, 3.04], [11.6, 6.47, 3.47], [5.69, 2.26, 8.73], [9.05, 1.95, 1.35], [2.42, 4.52, 3.52], [10.73, 3.61, 3.85], [8.24, 4.98, 1.62], [3.34, 9.37, 5.27], [1.87, 0.62, 5.08], [5.62, 6.95, 2.01], [9.49, 7.81, 5.79], [8.74, 0.82, 10.2], [7.96, 5.32, 4.93], [7.69, 0.34, 7.47], [5.0, 3.33, 5.88], [8.48, 8.0, 2.82], [8.31, 3.63, 7.66], [1.41, 8.22, 11.15], [0.08, 8.18, 8.04], [4.68, 6.8, 10.63], [9.09, 6.61, 8.93], [2.68, 2.32, 11.38], [4.68, 6.23, 4.78], [7.59, 7.55, 11.52], [10.51, 6.75, 0.33], [2.96, 1.37, 8.17], [0.22, 2.5, 9.34]]}}, "density": {"method": "The volume that VASP's r²SCAN gave after the learned potential's quench.", "known_error": "Against 31 measured amorphous metals it was 3% high on average, and its root-mean-square error in a change was 9%.", "g_per_cm3": 6.39}, "resistivity": {"method": "Calculated by the Kubo–Greenwood formula, in r²SCAN without spin, by our plane-wave PAW DFT code, at 500 eV on a shifted 3×3×3 mesh. The formula's delta function is broadened to a half-width of 0.1 eV at 1/e of its height. The conductivity is averaged over the axes. The structure is VASP's relaxed one, with no thermal motion, so the temperature enters only by the Fermi function. Spin–orbit coupling, localisation beyond the cell, and a real sample's impurities, voids and surfaces are left out.", "known_error": "It narrowly missed our bar on 93 measured amorphous metals with under 40% of Mn, Fe and Co. It was about 10% low on average, and the root-mean-square error of the logarithm was 26% (32% among films), against 53% for one constant. By a split made afterwards, the 71 that are based on transition metals give 21% against 28%, with 83% of clearly different pairs in the right order, where our bar is 85%. All ten that measure over 300 µΩ cm came out at 0.4 to 0.7 of that. Only one of the 93 held nitrogen, and none was a boride or phosphide of an early transition metal.", "cautions": ["Some of these results are doubtful; see the notes after them."], "at_300_k_microohm_cm": 293.0, "at_other_broadenings_microohm_cm": {"0.05 eV": 311.0, "0.2 eV": 274.0, "0.4 eV": 257.0}, "notes_on_the_results": {"cautions": ["In this cell, the program found no broadening at which the conductivity is level at 300 K.", "The ten checked alloys that were calculated at over 200 µΩ cm came out at 0.5 to 1.4 of their measured values, and mostly too low."]}}, "density_of_states": {"method": "Our sums over the same levels, in r²SCAN without spin, by our plane-wave PAW DFT code, each broadened by exp(−x²/s²) with s = 0.15 eV, and counting both spins.", "known_error": "It wasn't checked against measurements. A measured Sommerfeld coefficient is larger than the bare one, by the electrons' coupling to vibrations and spins.", "at_the_fermi_level_per_ev_and_atom": 0.48}, "run_times": ["r²SCAN ground state and Kubo–Greenwood sums in our DFT code (100 atoms): 174 s on 16 vCPUs (AMD EPYC)."]}